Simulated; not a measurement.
{"step": "CH3OH* + Cl* → CH3O* + HCl*", "face": "Mo(321)", "about": "Part of a network of reactions for the thermal atomic layer deposition of Mo on itself. The slab was cut from the crystal at rev-vdW-DF2's lattice (a = 3.149 Å), and is 8.2 Å thick, with its lowest 45% of atoms held. It has narrow (110) terraces, between close-packed steps. In rev-vdW-DF2's tests of this slab with Cl, CO and an adatom, a finer k-mesh than the energies' moved an energy of adsorption by up to 0.02 eV (0.9%), a wider cell (where the site was the same) by 0.010 eV (0.5%), and more held layers by 0.007 eV (0.4%), where the percentages are of those energies' mean size.", "method": "Plane-wave PAW DFT in our DFT code. rev-vdW-DF2 made the structures and vibrations, from starts that learned potentials proposed, and r²SCAN+rVV10, optB88-vdW and RPBE are single points on those structures. optB88-vdW is close kin to rev-vdW-DF2, so their agreement shows little, and RPBE has no dispersion, so it binds large fragments too weakly. A star marks what is adsorbed. Each fragment is alone in its cell on a clean face, where a film that grows is crowded and rough. Energies are electronic, with no zero-point energy unless they say so. The slab is Mo66, with its lowest 30 atoms held, in a cell of 1.11 nm² by 25 Å, with a dipole correction. Its k-mesh is 2×2 shifted for structures and 3×3 for energies, which are extrapolated from a Gaussian smearing of 0.2 eV. Each energy had a search for lower electronic states. rev-vdW-DF2's also tested for a magnet, and the other methods have spin only where it found one. Reactants and products are each at their lowest found, and apart, from runs that aren't among those timed here.", "search": "The learned potential PET-MAD began 36 scans and 80 guesses with the bonds half made, and refined the lowest.", "known_errors": ["Against 9 binding energies of H, O and small molecules on Ru, Rh and Ir, derived from measurements, the mean absolute error was 0.33 eV (29% of the mean size) in rev-vdW-DF2, 0.49 (43%) in r²SCAN+rVV10, 0.33 (29%) in optB88-vdW and 0.29 (25%) in RPBE. In rev-vdW-DF2, all of them were too strong. RPBE's error is mostly that of NH₃ and two alkanes, which it binds too weakly or not at all. In rev-vdW-DF2, 7 differences between them of over 0.2 eV (0.61 on average) were 25% off, and 100% had the right sign. So rev-vdW-DF2 missed our pass mark (0.2 eV and 25%, with differences under 50% off and 85% right in sign). Trends between faces are barely tested. No measured case had a halogen, a precursor or a large ligand, or was on Mo or a compound.", "A random 162 steps were searched again on PET-MAD alone, about three times as hard and from another seed. In rev-vdW-DF2 its top was over 0.1 eV lower (about 14% of a typical barrier) in 24, and that much higher in 11. Only 10 of the lower ones were converged saddles that lead to the products, and those were at most 0.5 eV lower.", "As a test of the program alone, VASP made r²SCAN+rVV10 single points on the same structures for 1099 steps of smaller fragments without spin. Its barriers differed from our DFT code's by a mean 0.004 eV (0.6% of their mean size), and by at most 0.03."], "outcome": "Its barrier is unknown, which doesn't show that the step is slow. DFT converged no saddle on the lowest proposed path, and gave no sound estimate of its top.", "reaction_energy_eV": {"rev-vdW-DF2": 1.05, "r²SCAN+rVV10": 1.13, "optB88-vdW": 1.03, "RPBE": 1.09, "range": "0.10 eV, 9% of their mean size (0.10 eV without RPBE)", "signs": "agree"}, "run_times": ["a search for a fragment's poses with the learned potential PET-MAD (72 atoms): 202 s on 16 vCPUs (Intel Xeon).", "a search for a step's saddles with the learned potential PET-MAD (73 atoms): 1,266 s on 16 vCPUs (AMD EPYC).", "rev-vdW-DF2 search for a saddle and its ends in our DFT code, with the learned potential PET-MAD choosing the steps (73 atoms): 746 s on 16 vCPUs (AMD EPYC).", "rev-vdW-DF2 relaxation of a slab in our DFT code (66 atoms): 29 s on 16 vCPUs (AMD EPYC).", "rev-vdW-DF2 single point on a slab in our DFT code, with a search for lower electronic states, 2 runs (66 atoms): 16 to 300 s each on 16 vCPUs (AMD EPYC).", "r²SCAN+rVV10 single point on a slab in our DFT code, with a search for lower electronic states (66 atoms): 117 s on 16 vCPUs (AMD EPYC).", "optB88-vdW single point on a slab in our DFT code, with a search for lower electronic states (66 atoms): 36 s on 16 vCPUs (AMD EPYC).", "RPBE single point on a slab in our DFT code, with a search for lower electronic states (66 atoms): 34 s on 16 vCPUs (AMD EPYC).", "rev-vdW-DF2 relaxation of a held top in our DFT code, with the learned potential PET-MAD choosing the steps (73 atoms): 89 s on 16 vCPUs (AMD EPYC)."]}